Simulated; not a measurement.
{"formula": "Fe3AlGe", "space_group": "R-3m", "property": "relaxed structure and formation energy", "method": {"name": "r²SCAN", "program": "dft", "known_error": "On magnetic metals in our tests, it missed measured formation enthalpies by 0.08 eV per atom and volumes by 2% on average. Its competing phases and elements may have used one too. Put on one zero, their energies agreed within 0.13 meV per atom in nine of ten, but about one magnetic run in fifty ended in another state."}, "notes": ["A learned potential took the relaxation's first steps, and DFT finished it. No distortion of lower symmetry was looked for, except any that an order of spins or orbitals brings, so the crystal may be unstable against one.", "The hull is built from a list of measured and predicted phases of these elements, in the same method. Most of those were relaxed by a learned potential and then loosely by DFT, which in a few left the potential's cell as it was.", "In our tests the cohesive energies of 22 transition metals missed by 0.4 eV per atom on average, and a compound carries its elements' errors in proportion.", "The states at the Fermi level are averaged over about 0.1 eV.", "The formation energy is relative to ferromagnetic bcc Fe, fcc Al and diamond Ge.", "Our list of phases has no other structure of this formula, so none was compared.", "r²SCAN puts the magnetic metals Cr, Fe and Co too low in energy beside many of their compounds, so one that has been made can seem unstable, most of all where that element is among its competing phases. In our tests, the formation energies of CoSb, Co₂P, Zr₂Co, HfCo₂, FeGe, FeSi and Cr₃Si lay about 0.1 to 0.2 eV per atom above measured ones, but those of Pt's alloys with Cr or Fe (CrPt₃, FePt, FePt₃ and Fe₃Pt) lay about as far below.", "r²SCAN can give a metal moments that are too large, or that the real one lacks, and can choose the wrong order."], "caution": "Some of these results are doubtful; see the notes after them.", "values": {"formation_energy_eV_per_atom": -0.07, "energy_above_hull_meV_per_atom": 86, "cohesive_energy_eV_per_atom": 4.36, "band_gap_eV": 0.0, "states_at_fermi_level_per_eV_per_atom": 0.3, "unenhanced_sommerfeld_coefficient_mJ_per_K2_per_mol_of_atoms": 0.7, "density_g_per_cm3": 6.48, "volume_Å3_per_atom": 13.69, "magnetic_order": "antiferromagnetic", "kind_of_order_is_decided_in_this_method": true, "net_moment_μB_per_formula_unit": 0.0, "dimensions_of_bonding": 3, "is_polar": false, "nearest_neighbours_Å": {"Fe–Ge": 2.47, "Fe–Al": 2.52}, "neighbours": {"Fe": "2 Ge at 2.47 and 2.51 Å, 6 Fe (2 at 2.51, 2 at 2.53 and 2 at 2.62 Å) and 3 Al (2 at 2.52 and 1 at 2.62 Å)", "Al": "9 Fe (6 at 2.52 and 3 at 2.62 Å)", "Ge": "6 Fe (3 at 2.47 and 3 at 2.51 Å) and 3 Ge at 2.91 Å"}, "shortest_distances_of_other_pairs_Å": {"Al–Ge": 3.53, "Al–Al": 3.63}, "lowest_mixture_of_other_formulas": [{"formula": "Fe2Al", "space_group": "P-3m1", "share_of_atoms": 0.6, "formation_energy_eV_per_atom": -0.227, "structure_is_from": "Alexandria"}, {"formula": "Fe3Ge", "space_group": "Pm-3m", "share_of_atoms": 0.267, "formation_energy_eV_per_atom": -0.075, "structure_is_from": "the Materials Project"}, {"formula": "Ge", "share_of_atoms": 0.133}], "energy_above_that_mixture_meV_per_atom": 86}, "structure": {"cell": {"a": 5.037, "c": 18.687}, "sites": [["Fe", "18h", 0.1659, 0.8341, 0.4417], ["Al", "6c", 0, 0, 0.1086], ["Ge", "6c", 0, 0, 0.3317]], "relaxed_in": "r²SCAN", "before_relaxation": {"source": "a calculated one from the Alexandria database", "space_group": "R-3m", "cell": {"a": 5.044, "c": 18.138}, "sites": [["Fe", "18h", 0.1652, 0.8348, 0.4433], ["Al", "6c", 0, 0, 0.1056], ["Ge", "6c", 0, 0, 0.3332]]}}, "notes_on_the_results": {"notes": ["In a separate calculation of its elastic constants at 0 K, a strain lowered the structure's energy, so it came out mechanically unstable. These values are for it undistorted.", "The relaxed crystal is itself among the listed phases, one from Alexandria.", "It has no gap, as the valence and conduction bands overlap, by at least 0.36 eV."]}, "run_times": {"relaxation_and_ground_state": ["The learned potential PET-OMat, first guess at the structure, which DFT may not use (10 atoms): 9 s on 4 vCPUs (Intel Xeon).", "r²SCAN single point, 5 runs (10 atoms): from 7 s (108 k-points, spin-polarised) to 19 s (320 k-points, spin-polarised, light settings) on 4 vCPUs (AMD EPYC), summing to 60 s.", "r²SCAN single point, 13 runs (spin-polarised): from 8 s (20 atoms, 200 k-points, light settings) to 22 s (10 atoms, 320 k-points, light settings) on 16 vCPUs (AMD EPYC), summing to 2.7 min.", "r²SCAN relaxation, 3 runs (spin-polarised): from 11 s to 36 s (both of those: 10 atoms, 320 k-points, 7 steps) on 16 vCPUs (AMD EPYC), summing to 60 s.", "r²SCAN single point (10 atoms, 320 k-points, spin-polarised, light settings): 2.8 min on 16 vCPUs (AMD EPYC).", "r²SCAN single point with band energies, 3 runs (20 atoms, 400 k-points, spin-polarised): from 15 s (bands at 11 k-points) to 37 s (bands at 88 k-points) on 16 vCPUs (AMD EPYC), summing to 72 s.", "Together these used 2.1 vCPU-hours."]}}